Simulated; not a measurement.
{"formula": "C8H16LiNO", "space_group": "P-1", "property": "refractive index and optical absorption", "method": {"name": "r²SCAN+rVV10 by independent particles, moved to HSE06's gap, without excitons, local fields, phonons or spin–orbit coupling", "program": "dft", "known_error": "In our tests on three crystals of molecules or rare-gas atoms the refractive index was 6 to 9% too high, partly because their relaxed cells are denser than the measured ones."}, "notes": ["Local fields, which are strong in a molecule or a molecular ion, would lower the index most along its bonds, and can halve the birefringence, though they hardly changed a carbonate's.", "The onsets rest on HSE06's gap, which is too narrow in such crystals, and leave out excitons, which lower a real edge and so take back much of that error, or reverse it. In our two tests, that gap lay 0.3 and 0.4 eV above the measured edge of absorption.", "The remaining notes are on the crystal's structure and ground state.", "In a crystal of molecules, the gap in r²SCAN+rVV10 was typically 35 to 45% narrower than by G₀W₀ in our tests."], "values": {"refractive_index_at_long_wavelengths": 1.63, "electronic_permittivity": 2.65, "refractive_index_at_589_nm": 1.66, "refractive_index_at_589_nm_by_polarisation": {"at 29° from a": 1.59, "at 29° from b": 1.6, "at 37° from c": 1.78}, "birefringence_at_long_wavelengths": 0.157, "birefringence_at_589_nm": 0.196, "abbe_number": 25, "onset_of_direct_absorption_at_1_per_μm_eV": 4.02, "onset_above_band_gap_eV": 0.13, "onset_of_direct_absorption_at_10_per_μm_eV": 4.19, "direct_absorption_at_589_nm_per_μm": 0, "efficiency_of_an_ideal_solar_cell_0.5_μm_thick_by_direct_absorption_percent": 0.0}, "structure": {"cell": {"a": 7.174, "b": 7.961, "c": 8.539, "alpha": 107.5, "beta": 100.18, "gamma": 92.12}, "sites": [["Li", "2i", 0.0567, 0.3575, 0.4818], ["C", "2i", 0.1046, 0.3349, 0.8261], ["C", "2i", 0.1729, 0.1142, 0.1866], ["C", "2i", 0.2447, 0.6095, 0.5463], ["C", "2i", 0.2586, 0.1298, 0.6285], ["C", "2i", 0.3002, 0.0912, 0.4538], ["C", "2i", 0.3188, 0.6189, 0.7174], ["C", "2i", 0.3355, 0.7609, 0.8577], ["C", "2i", 0.3739, 0.4444, 0.7396], ["O", "2i", 0.144, 0.1394, 0.3529], ["N", "2i", 0.2077, 0.3111, 0.6893], ["H", "2i", 0.0261, 0.7544, 0.2159], ["H", "2i", 0.0677, 0.4711, 0.8645], ["H", "2i", 0.0512, 0.1618, 0.1224], ["H", "2i", 0.1375, 0.0403, 0.625], ["H", "2i", 0.1909, 0.3096, 0.9355], ["H", "2i", 0.1794, 0.9736, 0.1222], ["H", "2i", 0.2403, 0.7374, 0.5231], ["H", "2i", 0.306, 0.1875, 0.1881], ["H", "2i", 0.312, 0.5169, 0.4548], ["H", "2i", 0.3057, 0.8918, 0.8516], ["H", "2i", 0.3157, 0.9496, 0.4008], ["H", "2i", 0.3814, 0.1031, 0.7123], ["H", "2i", 0.3824, 0.7479, 0.9811], ["H", "2i", 0.4312, 0.1662, 0.4521], ["H", "2i", 0.4443, 0.4616, 0.8694], ["H", "2i", 0.4755, 0.3937, 0.6592]], "relaxed_in": "r²SCAN+rVV10", "starting_structure": "a measured one from the Crystallography Open Database"}, "ground_state": {"method": "r²SCAN+rVV10", "program": "dft", "energy_above_hull_meV_per_atom": 214, "magnetic_order": "none"}, "notes_on_the_results": {"notes": ["Every transition is moved up by 0.76 eV, which makes the least direct gap 3.93 eV, as in HSE06. The band gap in HSE06 is 3.89 eV, and without phonons nothing is absorbed between the two.", "The transition across r²SCAN+rVV10's least direct gap, at Γ, is weak: its Kane energy 2|p|²/m is 0.02 eV, as a mean over polarisations. The first transition at that point whose mean Kane energy is 1 eV or more lies 0.29 eV higher.", "Some polarisation reaches 1 per μm at 4.00 eV, and at 4.73 eV all of them do, a spread of 0.73 eV. The first polarisation lies at 35° from c and the last at 23° from b, 90° apart.", "Up to 11 eV, the mean ε₂, smoothed by 0.1 eV, has peaks of 1.8 at 4.5 eV, 0.99 at 5.1 eV and 1.2 at 7.6 eV.", "The remaining notes are on the crystal's structure and ground state.", "Its volume ends 7% smaller than in the measured structure from which it began. The calculation leaves out thermal and zero-point expansion."]}, "run_times": {"this_property": ["HSE06 single point with band energies (54 atoms, 18 k-points, bands at 7 k-points): 26 s on 16 vCPUs (AMD EPYC).", "r²SCAN+rVV10 single point with independent-particle optics (54 atoms, 36 k-points, 181 bands, k·p interpolation between the k-points): 24 s on 16 vCPUs (AMD EPYC).", "r²SCAN+rVV10 single point with independent-particle optics (54 atoms, 36 k-points, 1 k-point for the optics, 73 empty bands): 21 s on 16 vCPUs (AMD EPYC).", "Together these used 19 vCPU-minutes."]}}